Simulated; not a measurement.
{"formula": "V2O3F", "space_group": "Imma", "property": "band gap", "method": {"name": "HSE06, without phonons or spin–orbit coupling", "program": "dft", "known_error": "In our tests on seven magnetic oxides of Ti or V, HSE06's gap was 0.9 to 2.2 eV wider than the measured one."}, "notes": ["The least direct gap is taken within one spin.", "HSE06 can hold up moments and open a false gap in a compound that is really a metal, as many with one d electron or a mixed valence are.", "Coordinates of k are in the reciprocal axes of the conventional cell.", "The remaining notes are on the crystal's structure and ground state.", "r²SCAN+U can choose the wrong magnetic order, or give one to a crystal that really has none."], "values": {"band_gap_eV": 1.86, "gap_type": "indirect", "valence_top_at": "zone-boundary point k = (0.5, 0, 0.5)", "conduction_bottom_at": "Γ", "least_direct_gap_eV": 1.91, "least_direct_gap_at": "Γ", "sizes_of_the_largest_moments_within_atomic_spheres_μB": {"V": 1.5}}, "structure": {"cell": {"a": 5.929, "b": 6.29, "c": 6.759}, "sites": [["V", "4c", 0.25, 0.25, 0.25], ["V", "4e", 0, 0.25, 0.7044], ["O", "4e", 0, 0.25, 0.4443], ["O", "8g", 0.25, 0.5566, 0.25], ["F", "4e", 0, 0.25, 0.0477]], "relaxed_in": "r²SCAN+U (U = 1 eV on V)", "starting_structure": "a calculated one from the Materials Project"}, "ground_state": {"method": "r²SCAN+U", "program": "dft", "energy_above_hull_meV_per_atom": 0, "band_gap_eV": 0.41, "magnetic_order": "ferromagnetic"}, "notes_on_the_results": {"notes": ["Both edges belong to the majority spin.", "The remaining notes are on the crystal's structure and ground state.", "The gap depends on the magnetic order: on the k-points of the final runs in r²SCAN+U, an order with opposed spins at +1.6 meV per V has a gap about 0.8 eV wider than the given order's."]}, "run_times": {"this_property": ["HSE06 single point with band energies (12 atoms, 4×4×4 k-mesh, bands at 5 k-points, spin-polarised): 43 s on 16 vCPUs (AMD EPYC)."]}}